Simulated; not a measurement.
{"formula": "Sr5Mo2N7", "space_group": "P-1", "property": "point defect", "of": {"defect": "P on N's site", "site": ["N", "2i", 0.0318, 0.5518, 0.8234]}, "method": {"name": "HSE06 supercell at one k-point, with the atoms held where r²SCAN left them after a search in PBEsol, and corrected for its size", "program": "VASP 6.6.1, with our DFT code for the band gap and the permittivities, and pydefect 0.10.1 for the correction"}, "notes": ["An electron that might trap itself beside it wasn't sought. Only the nearest neighbours are listed, so longer bonds may be left out.", "The remaining notes are on the crystal's structure and ground state.", "The gap in r²SCAN is typically 20 to 30% too narrow, by our tests."], "caution": "Some of these results are doubtful; see the notes after them.", "structure": {"cell": {"a": 6.453, "b": 9.26, "c": 9.316, "alpha": 64.71, "beta": 83.38, "gamma": 89.38}, "sites": [["Sr", "2i", 0.0959, 0.2087, 0.4241], ["Sr", "2i", 0.2057, 0.4158, 0.6483], ["Sr", "2i", 0.237, 0.0115, 0.0595], ["Sr", "2i", 0.3473, 0.5904, 0.1746], ["Sr", "2i", 0.3972, 0.845, 0.7383], ["Mo", "2i", 0.0783, 0.3563, 0.0252], ["Mo", "2i", 0.3802, 0.785, 0.4134], ["N", "2i", 0.0318, 0.5518, 0.8234], ["N", "2i", 0.0892, 0.8082, 0.9645], ["N", "2i", 0.15, 0.6729, 0.3989], ["N", "2i", 0.2694, 0.9491, 0.4584], ["N", "2i", 0.3476, 0.2991, 0.0514], ["N", "2i", 0.451, 0.1359, 0.783], ["N", "2i", 0.4672, 0.3465, 0.4223]], "relaxed_in": "r²SCAN", "starting_structure": "a measured one from the Crystallography Open Database"}, "values": {"host_band_gap_eV": 2.09, "stable_charges": null, "transition_levels": [{"charges": "+1/0", "above_valence_band_eV": null, "below_conduction_band_eV": null}]}, "ground_state": {"method": "r²SCAN", "program": "our DFT code", "energy_above_hull_meV_per_atom": 0, "magnetic_order": "none"}, "notes_on_the_results": {"notes": ["Charges from +2 to −2 were calculated, in a supercell of 56 atoms whose images lie 9.9 Å apart. There, at one mean-value k-point, away from Γ, VASP relaxed 17 defect structures with PBEsol, and then, with r²SCAN, the best at each charge that the defect held. A relaxation stops, often at its first step in the second functional, once it is predicted to gain under 4 meV more in the first or 8 meV in the second, and that gain is counted. One that runs out of steps may have up to 50 meV left. The size correction (after Kumagai and Oba) uses a static permittivity of 12.0 to 18.0 by axis. Of three sites it is on the one that is lowest at a charge of 0, by 0.26 and 0.54 eV in PBEsol. Its other charges were started only there, and on another site its levels may differ. Of the seven sites that N has, only three were calculated.", "VASP then ran HSE06 on two of the defect's structures and on the perfect cell, with the atoms held. Those are the states that were stable in r²SCAN or might become so, and the hybrid hasn't tested any other charge. The valence-band top is the perfect cell's highest level, moved by r²SCAN's step from its k-point to the true top, and the gap of 2.1 eV is HSE06's by our DFT code.", "The study in r²SCAN has these doubts. A hole traps itself beside it by 0.30 eV, and in the perfect crystal by 0.34 eV, so the defect hardly binds it, and the energy and levels at a charge of +1 aren't counted. The hybrid ran only on its structures, so a level beside a charge of +1 isn't settled here either.", "A carrier is widely spread in the hybrid. In so small a cell its exchange with itself and the size correction then make its level too deep, so that isn't settled.", "As the Fermi level rises through the gap, the defect's charge seems to go from +1 to 0. (+1/0) isn't settled, and came out 0.35 eV above the valence-band top and 1.73 eV below the conduction-band bottom. No negative state was found to be stable in the gap.", "Counting from the valence-band top, the study from r²SCAN's energies, in the same gap, has (+1/0) at 0.30 eV. That study's energy at a charge of +1 isn't plain r²SCAN's, whose self-interaction tends to spread a carrier. The trapped hole's energy is taken from its orbital, as calculated in the same structure without that carrier. Not all of that study's levels are settled.", "At a charge of 0, it has 2 Mo at 2.29 to 2.34 Å and 1 Sr at 2.80 Å, where N had 2 Mo at 2.00 to 2.03 Å and 1 Sr at 2.61 Å, and lies 0.4 Å off the site. At a charge of +1, with one unpaired electron and 85% of the atoms' spin on two Mo, it has 2 Mo at 2.31 to 2.36 Å and 1 Sr at 2.78 Å, where N had 2 Mo at 2.00 to 2.03 Å and 1 Sr at 2.61 Å, and lies 0.4 Å off the site.", "At a charge of +1 a carrier has a wide orbital, which in so small a cell gains up to 0.13 eV too much by exchange with itself, so it may be bound that much less."], "on_the_method": {"known_error": "This sort of defect wasn't checked systematically, but donors' levels deeper than 0.1 eV were 0.3 eV from measured ones on average, and anion vacancies' 0.5 eV."}}, "run_times": {"this_property": ["Our DFT code, r²SCAN single point (28 atoms, 24 k-points): 8 s on 16 vCPUs (AMD EPYC).", "Our DFT code, HSE06 single point with band energies (28 atoms, 36 k-points, bands at 2 k-points): 4.9 min on 32 vCPUs (AMD EPYC).", "Our DFT code, r²SCAN single point with band energies (28 atoms, 48 k-points, bands at 4 k-points): 15 s on 16 vCPUs (AMD EPYC).", "Our DFT code, r²SCAN DFPT Γ-point phonons, permittivity and Born charges with their ground state (28 atoms, 48 k-points, further k-points of its own for the field's response): 3.7 min on 16 vCPUs (AMD EPYC).", "pydefect, finite-size charge corrections, 23 runs: 2 to 5 s each on 4 vCPUs (AMD EPYC), summing to 72 s.", "Its runs, timed or not, include those on the perfect crystal, and the semilocal search for the defect's structures."]}}